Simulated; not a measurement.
{"subject": "A step of wet etching: the Si–Si bond of Si(SiH₃)(OH)₂–SiH₃, attacked in water by HF₂⁻ with NH₄⁺, with 3 further water molecules", "context": "The cluster is a free molecule that stands for one site of silicon, with no lattice to hold it. The etchant is met in buffered HF. Clusters and etchants are crossed systematically, so this needn't be a workable etch, and one step's rate isn't a film's etch rate.", "cluster_smiles": "O[Si:1](O)([SiH3])[SiH3:2]", "etchant_smiles": "[F-:3].F.[NH4+]", "numbered_atoms": "1 is the centre, 2 leaves it, and 3 or an atom like it attacks. Protons on N, O, S and halogens are free to move, so the names are of the starting forms.", "total_charge": 0, "method": {"search": "A learned potential (OrbMol-v2), with a correction for the solvent that we fitted to DFT, searched at random for the complexes, intermediates and saddles, with protons passing directly or by way of the other molecules. It kept only paths on which the named etchant breaks the named bond, though a water may bind the centre too, and which leave the cluster's other bonds whole. So an attack by another of the molecules, on another bond or on a capping group may be faster. Most of that search ran on a quicker network that we taught to copy the potential, which then refined the lowest. All structures are closed shells, so no path by way of radicals, or of the solid's own electrons and holes, was searched.", "structures_and_vibrations": "B3LYP-D4 in PySCF, in a C-PCM continuum of water with SMD's radii (but at least 2 Å for metals), then converged the lowest candidates, followed each saddle downhill to both its ends by relaxations in short steps, and gave the vibrations, by differences of its forces. Its basis is def2-SVP on H to F, and def2-TZVP on heavier atoms without the main groups' f functions, with diffuse functions on N, chalcogens and halogens. Every structure, vibration and energy here is from DFT or beyond. ", "energies": "Final energies are single points by PySCF, in the def2-TZVPD basis with density fitting, in SMD's continuum of water at 25 °C, with SMD18's radii for Br and I and at least 2 Å for each metal. Elements past Kr have def2's scalar-relativistic core potentials, and there is no other relativity, no spin–orbit coupling and no counterpoise correction. The second continuum is C-PCM, with 1.2 times the van der Waals radii (1.32 Å for H, and at least 2.4 Å for metals) and no surface tensions. The values in a vacuum are on the same structures. There most ions with two or more negative charges don't bind their last electrons, which only the basis holds in. CCSD(T) is a composite estimate of its basis limit in a vacuum, with ωB97M-V's solvation energy added: Hartree–Fock in quadruple zeta, MP2's correlation extrapolated from triple and quadruple zeta (both by PySCF), and Psi4's DLPNO-CCSD(T) less its local MP2 in triple zeta, with its normal cut-offs, but for a tight one on pairs and looser ones on triples. The bases are jun-cc-pV(n+d)Z for H, B to F and Al to Cl, cc-pwCVnZ for the d block, and aug-cc-pwCVnZ less its highest diffuse shell for the heavier p block, with core potentials from Cu on. The d block's outer cores and the heavier p block's d shells are correlated, and other cores are frozen. On 14 small reactions of ours, the local approximation was 0.014 eV (0.6% of their mean size) from canonical CCSD(T) on average, and at most 0.04 eV (3%), and bound every complex a little too weakly.", "charges_and_bond_orders": "Charges, Wiberg's bond orders (both in intrinsic atomic orbitals) and frontier levels are ωB97M-V's in SMD. Atoms are numbered by their lines in that point's own structure, and angles are in degrees.", "free_energies": "A free energy adds to each method's energy the zero-point and thermal terms of a rigid rotor and harmonic oscillator, with Grimme's free-rotor entropy for soft modes, at 1 mol/L. Each state is the lowest arrangement that was found for it, with no symmetry number or entropy of conformers, so values are for one bond. Changes of conformer and of hydrogen bonds, the moves of protons away from an intermediate's centre or within the reactants' and products' complexes, and a metal's uptake of water are all taken to be fast.", "barriers_and_rates": "The barrier is the largest rise in free energy along the path, from the separate reactants, their complex, or any intermediate that is reached before that rise's top. B3LYP-D4, with estimated thermal terms, judges which minima off the path are so reached. But where such a minimum seemed deep enough to raise the barrier, and its way in lay within about 30 kJ/mol of that top, ωB97M-V at 25 °C settles it for all methods. Every method's barrier is along the path that is lowest by ωB97M-V, which needn't be its own lowest. Rates are Eyring's, with no tunnelling or recrossing. The continuum is that of pure water at 25 °C at every temperature, which is a rough stand-in for a hot or concentrated bath, and its own entropy is counted in the energy. Bringing molecules together costs a gas's entropy here, so a barrier from the separate reactants probably grows too fast with temperature, by roughly 15 kJ/mol in 100 K, and these rates give no reliable activation energy."}, "known_errors": "These calculations missed their check against measurements, in every method. On 31 measured rates of molecules in water, ωB97M-V's barriers are 13 kJ/mol (17%) off on average, which is over a hundredfold in rate. It orders 49 of 53 clearly different pairs of molecules' rates rightly, but its differences are about as far off as the measured ones are large. Against 19 etch rates of Si, Ge and their compounds, each taken as one site's barrier, it's 27 kJ/mol (30%) off, and orders only 16 of 21 clear pairs rightly, so it doesn't predict selectivities. Its 22 activation energies are 30 kJ/mol (51%) too low on average. No molecule tested an oxidation, fluoride's attack on Si, or any bond of Si or Ge but Si–O, and nothing tested HfO₂, ZrO₂, a low-k film or any III–V compound but AlN. For Si–Si and Si–H bonds, ωB97M-V's barriers are 4 kJ/mol (5%) off on average against five etch rates of silicon, in baths with no oxidant. In our own tests, three new searches in place of the one, with an earlier and less thorough way of following them up, moved 102 barriers by 4 kJ/mol (6%) on average, 13 of them by over 10, and by at most 26. Converging and vibrating the structures again in a triple-zeta basis on every atom moved 21 smaller cases' barriers by 1.2 kJ/mol (1.4%) on average, and by at most 4. The forces leave out the grid's response. Adding it, on a finer grid, moved 34 structures' free energies by 0.3 kJ/mol on average (0.4% of a typical barrier), and by at most 3.", "separate_reactants": {"about": "The zero of every level is the cluster alone at 1 mol/L, and the etchant together with its waters at 1 mol/L, each in the continuum. That leaves out the coming together of HF₂⁻ and NH₄⁺ from a dilute bath, whose free energy is +11 kJ/mol by ωB97M-V at 1 mol/L, from three waters round each.", "cluster": {"centre": "Si2", "centre's_charge": 1.08, "centre's_neighbours": [{"atoms": "Si2–Si5", "group": "SiH₃, which leaves", "length_ang": 2.353, "bond_order": 0.93, "charge": 0.33}, {"atoms": "Si2–O1", "group": "OH", "length_ang": 1.664, "bond_order": 0.75, "charge": -0.91, "hydrogen_bonds_accepted": 0, "angle_from_the_leaving_atom": 111}, {"atoms": "Si2–O3", "group": "OH", "length_ang": 1.664, "bond_order": 0.75, "charge": -0.91, "hydrogen_bonds_accepted": 0, "angle_from_the_leaving_atom": 104}, {"atoms": "Si2–Si4", "group": "SiH₃", "length_ang": 2.353, "bond_order": 0.93, "charge": 0.33, "angle_from_the_leaving_atom": 115}], "highest_filled_eV": -9.265, "lowest_empty_eV": 0.773}, "etchant_with_its_waters": {"molecules": "HF₂⁻ + NH₄⁺ + 3 H₂O", "highest_filled_eV": -11.541}}, "mechanism": "associative: the centre takes a new group, and the bond breaks afterwards", "lowest_path_found": [{"point": "the reactants' complex", "molecules": "Si₃H₈O₂ + HF₂⁻ + NH₄⁺ + 3 H₂O", "free_energy_at_25_C_kJ_per_mol": {"ωB97M-V": 12.3, "PBE0-D3(BJ)": 4.8, "r²SCAN-D4": 5.2, "LC-ωPBE-D3(BJ)": 10.9, "ωB97M-V in C-PCM": 10.4}, "energy_without_thermal_terms_by_ωB97M-V_kJ_per_mol": -45.9, "centre": "Si2", "centre's_charge": 1.04, "centre's_neighbours": [{"atoms": "Si2–Si5", "group": "SiH₃, which leaves", "length_ang": 2.359, "bond_order": 0.93, "charge": 0.32}, {"atoms": "Si2–O1", "group": "OH", "length_ang": 1.665, "bond_order": 0.74, "charge": -0.89, "hydrogen_bonds_accepted": 1, "angle_from_the_leaving_atom": 110}, {"atoms": "Si2–O3", "group": "OH", "length_ang": 1.66, "bond_order": 0.76, "charge": -0.91, "hydrogen_bonds_accepted": 1, "angle_from_the_leaving_atom": 109}, {"atoms": "Si2–Si4", "group": "SiH₃", "length_ang": 2.348, "bond_order": 0.95, "charge": 0.35, "angle_from_the_leaving_atom": 115}]}, {"point": "saddle 1", "what": "Between the two ends of its descents, Si2–F6 forms.", "unstable_mode_per_cm": "62i", "that_mode_mostly_changes": ["Si2–F6"], "free_energy_at_25_C_kJ_per_mol": {"ωB97M-V": 51.4, "PBE0-D3(BJ)": 48.6, "r²SCAN-D4": 44.8, "LC-ωPBE-D3(BJ)": 49.9, "ωB97M-V in C-PCM": 51.1}, "energy_without_thermal_terms_by_ωB97M-V_kJ_per_mol": -13.6, "centre": "Si2", "centre's_charge": 1.07, "centre's_neighbours": [{"atoms": "Si2–Si5", "group": "SiH₃, which leaves", "length_ang": 2.35, "bond_order": 0.93, "charge": 0.33}, {"atoms": "Si2–O1", "group": "OH", "length_ang": 1.682, "bond_order": 0.69, "charge": -0.89, "hydrogen_bonds_accepted": 1, "angle_from_the_leaving_atom": 112}, {"atoms": "Si2–O3", "group": "OH", "length_ang": 1.681, "bond_order": 0.72, "charge": -0.87, "hydrogen_bonds_accepted": 1, "angle_from_the_leaving_atom": 105}, {"atoms": "Si2–Si4", "group": "SiH₃", "length_ang": 2.351, "bond_order": 0.93, "charge": 0.35, "angle_from_the_leaving_atom": 115}, {"atoms": "Si2–F6", "group": "F", "length_ang": 2.627, "bond_order": 0.08, "charge": -0.73, "hydrogen_bonds_accepted": 2, "angle_from_the_leaving_atom": 78}]}, {"point": "intermediate 1", "what": "an adduct", "molecules": "Si₃H₈O₂F⁻ + HF + NH₄⁺ + 3 H₂O", "free_energy_at_25_C_kJ_per_mol": {"ωB97M-V": 34.5, "PBE0-D3(BJ)": 34.6, "r²SCAN-D4": 29.2, "LC-ωPBE-D3(BJ)": 35.7, "ωB97M-V in C-PCM": 34.6}, "energy_without_thermal_terms_by_ωB97M-V_kJ_per_mol": -29.6, "centre": "Si2", "centre's_charge": 1.11, "centre's_neighbours": [{"atoms": "Si2–Si5", "group": "SiH₃, which leaves", "length_ang": 2.352, "bond_order": 0.92, "charge": 0.3}, {"atoms": "Si2–O1", "group": "OH", "length_ang": 1.709, "bond_order": 0.66, "charge": -0.87, "hydrogen_bonds_accepted": 1, "angle_from_the_leaving_atom": 119}, {"atoms": "Si2–O3", "group": "OH", "length_ang": 1.754, "bond_order": 0.58, "charge": -0.9, "hydrogen_bonds_accepted": 1, "angle_from_the_leaving_atom": 95}, {"atoms": "Si2–Si4", "group": "SiH₃", "length_ang": 2.353, "bond_order": 0.91, "charge": 0.32, "angle_from_the_leaving_atom": 122}, {"atoms": "Si2–F6", "group": "F", "length_ang": 1.927, "bond_order": 0.32, "charge": -0.66, "hydrogen_bonds_accepted": 1, "angle_from_the_leaving_atom": 83}]}, {"point": "saddle 2", "what": "Between the two ends of its descents, Si2–Si5 breaks and H12 moves from O1 to Si5.", "unstable_mode_per_cm": "34i", "that_mode_mostly_changes": ["Si5–H12", "Si2–Si5"], "free_energy_at_25_C_kJ_per_mol": {"ωB97M-V": 53.9, "PBE0-D3(BJ)": 59.2, "r²SCAN-D4": 53.0, "LC-ωPBE-D3(BJ)": 74.6, "ωB97M-V in C-PCM": 53.1}, "energy_without_thermal_terms_by_ωB97M-V_kJ_per_mol": -0.1, "centre": "Si2", "centre's_charge": 1.55, "centre's_neighbours": [{"atoms": "Si2–Si5", "group": "SiH₃, which leaves", "length_ang": 3.536, "bond_order": 0.09, "charge": -0.29}, {"atoms": "Si2–O1", "group": "OH", "length_ang": 1.648, "bond_order": 0.73, "charge": -0.89, "hydrogen_bonds_accepted": 1, "angle_from_the_leaving_atom": 69}, {"atoms": "Si2–O3", "group": "OH", "length_ang": 1.653, "bond_order": 0.72, "charge": -0.88, "hydrogen_bonds_accepted": 1, "angle_from_the_leaving_atom": 83}, {"atoms": "Si2–Si4", "group": "SiH₃", "length_ang": 2.336, "bond_order": 0.92, "charge": 0.32, "angle_from_the_leaving_atom": 76}, {"atoms": "Si2–F6", "group": "F", "length_ang": 1.625, "bond_order": 0.61, "charge": -0.59, "hydrogen_bonds_accepted": 0, "angle_from_the_leaving_atom": 171}], "other_changing_bonds": [{"atoms": "Si5–H12", "length_ang": 2.434, "bond_order": 0.12}], "other_imaginary_modes_counted_as_real_per_cm": ["67i"]}, {"point": "the products' complex", "molecules": "Si₂H₅O₂F + SiH₄ + F⁻ + NH₄⁺ + 3 H₂O", "free_energy_at_25_C_kJ_per_mol": {"ωB97M-V": -110.2, "PBE0-D3(BJ)": -91.1, "r²SCAN-D4": -107.2, "LC-ωPBE-D3(BJ)": -96.7, "ωB97M-V in C-PCM": -109.4}, "energy_without_thermal_terms_by_ωB97M-V_kJ_per_mol": -165.1, "centre": "Si2", "centre's_charge": 1.56, "centre's_neighbours": [{"atoms": "Si2–Si5", "group": "SiH₄, which leaves", "length_ang": 4.136, "bond_order": 0, "charge": 0.57}, {"atoms": "Si2–O1", "group": "OH", "length_ang": 1.627, "bond_order": 0.8, "charge": -0.93, "hydrogen_bonds_accepted": 0}, {"atoms": "Si2–O3", "group": "OH", "length_ang": 1.621, "bond_order": 0.82, "charge": -0.95, "hydrogen_bonds_accepted": 0}, {"atoms": "Si2–Si4", "group": "SiH₃", "length_ang": 2.335, "bond_order": 0.93, "charge": 0.33}, {"atoms": "Si2–F7", "group": "F", "length_ang": 1.641, "bond_order": 0.58, "charge": -0.6, "hydrogen_bonds_accepted": 0}]}], "barrier": {"at_25_C_kJ_per_mol": {"ωB97M-V": 53.9, "PBE0-D3(BJ)": 59.2, "r²SCAN-D4": 53.0, "LC-ωPBE-D3(BJ)": 74.6, "ωB97M-V in C-PCM": 53.1}, "range_over_the_methods_kJ_per_mol": 21.6, "that_range_as_percent_of_ωB97M-V's_barrier": 40, "by_ωB97M-V_it_runs": "from the separate reactants to saddle 2", "its_parts_by_ωB97M-V_kJ_per_mol": {"energy_in_a_vacuum": 32.1, "the_continuum": -32.2, "zero_point_energy": 3.2, "thermal_enthalpy": 0.3, "minus_T_times_entropy": 50.5}, "the_same_rise_by_the_structures'_B3LYP-D4_kJ_per_mol": 73.0}, "rates": [{"celsius": 25, "barrier_by_ωB97M-V_kJ_per_mol": 53.9, "log10_of_the_rate_per_second_with_1_mol_per_L_of_etchant_with_its_parts_together": {"ωB97M-V": 3.4, "PBE0-D3(BJ)": 2.4, "r²SCAN-D4": 3.5, "LC-ωPBE-D3(BJ)": -0.3, "ωB97M-V in C-PCM": 3.5}}, {"celsius": 80, "barrier_by_ωB97M-V_kJ_per_mol": 63.9, "log10_of_the_rate_per_second_with_1_mol_per_L_of_etchant_with_its_parts_together": {"ωB97M-V": 3.4, "PBE0-D3(BJ)": 2.6, "r²SCAN-D4": 3.6, "LC-ωPBE-D3(BJ)": 0.4, "ωB97M-V in C-PCM": 3.5}}], "net_reaction": {"about": "That bond's reaction with the neutral reagent, between separate molecules in the continuum with no explicit water, each at 1 mol/L but for water, which is pure. Against eight measured equilibria, ωB97M-V's net reactions are 28 kJ/mol (109%) too favourable for the four in which HF replaces a borate's OH, and 6 (47%) off on average for the rest. Against the NBS tables (Wagman et al., J. Phys. Chem. Ref. Data 11, Suppl. 2, 1982), ωB97M-V in SMD hydrates a lone HF 14 kJ/mol (43%) too weakly, and a water 4 kJ/mol (16%) too strongly, which by itself makes the side with HF too high.", "smiles": "F + O[Si](O)([SiH3])[SiH3] >> O[Si](O)(F)[SiH3] + [SiH4]", "free_energy_at_25_C_kJ_per_mol": {"ωB97M-V": -163.4, "PBE0-D3(BJ)": -140.1, "r²SCAN-D4": -158.7, "LC-ωPBE-D3(BJ)": -147.7, "CCSD(T)": -158.3, "ωB97M-V in C-PCM": -165.0}, "energy_without_thermal_terms_by_ωB97M-V_kJ_per_mol": -156.4}, "other_saddles_or_held_points": {"about": "These are the structures' own B3LYP-D4 energies, with no thermal terms, above the reactants' complex. None is on the paths above.", "list": [{"between": ["the products' complex", "an intermediate with the bond broken and a new group on the centre"], "is_a_saddle": true, "energy_kJ_per_mol": 55.2, "changing_bonds_ang": ["O–H 1.13", "Si–H 1.96"]}, {"between": ["intermediate 1", "an intermediate with the bond broken and a new group on the centre"], "is_a_saddle": true, "energy_kJ_per_mol": 68.6, "changing_bonds_ang": ["Si–Si 3.33"]}, {"between": ["an intermediate with the bond broken and a new group on the centre", "an adduct"], "is_a_saddle": true, "energy_kJ_per_mol": 80.5, "changing_bonds_ang": ["Si–Si 3.31", "O–H 1.40", "F–H 1.02"]}]}, "starts_in_the_search": 9254, "series": ["Si–SiH₃, with OH or SiH₃ on the centre, in which what changes is the number of SiH₃ groups on the centre", "Si(SiH₃)–SiH₃, with H or OH on the centre, in which what changes is the number of OH groups on the centre", "Si(SiH₃)–SiH₃, with OH or F on the centre, in which what changes is the number of F groups on the centre", "M(OH)₂ with two M′H₃ groups, one of which leaves, in which what changes is the elements M and M′", "Si(SiH₃)(OH)₂–SiH₃ with each etchant"], "structures_ang": {"the separate cluster": ["O -1.272 -1.494 0.429", "Si -0.250 -0.180 0.429", "O -0.117 0.490 1.946", "Si -1.259 1.321 -1.077", "Si 1.951 -0.820 -0.104", "H -1.014 -2.288 0.924", "H -0.899 0.903 2.347", "H -2.605 1.724 -0.587", "H -0.422 2.542 -1.217", "H -1.409 0.693 -2.417", "H 2.867 0.349 -0.034", "H 1.998 -1.378 -1.482", "H 2.433 -1.861 0.844"], "the reactants' complex": ["O -1.158 0.786 0.809", "Si -1.373 -0.755 0.215", "O -0.117 -1.197 -0.776", "Si -3.273 -0.616 -1.158", "Si -1.529 -2.277 2.011", "F 0.769 1.090 2.577", "F 2.703 0.206 1.717", "N 1.036 1.080 -2.119", "O 3.343 1.489 -0.546", "O 2.108 -2.023 0.400", "O -0.918 2.846 -1.024", "H -0.457 0.929 1.495", "H 0.716 -1.553 -0.344", "H -4.449 -0.140 -0.382", "H -3.027 0.335 -2.277", "H -3.597 -1.948 -1.734", "H -0.308 -2.217 2.860", "H -1.678 -3.667 1.502", "H -2.707 -1.960 2.861", "H 1.689 0.674 2.180", "H 1.921 1.267 -1.591", "H 0.336 1.818 -1.888", "H 0.649 0.169 -1.806", "H 1.219 1.063 -3.126", "H 3.491 2.421 -0.325", "H 3.139 1.051 0.315", "H 2.365 -1.241 0.949", "H 1.958 -2.742 1.032", "H -1.756 2.940 -1.501", "H -1.096 2.171 -0.327"], "saddle 1": ["O 1.426 -0.894 -0.338", "Si -0.143 -1.473 -0.512", "O -0.342 -2.492 0.810", "Si -0.357 -2.696 -2.509", "Si -1.749 0.216 -0.208", "F 0.453 0.219 -2.432", "F 1.950 3.017 0.442", "N 0.650 2.739 -2.039", "O 1.914 0.950 1.607", "O -0.147 0.923 3.307", "O -1.023 -1.652 3.334", "H 1.566 -0.335 -1.138", "H 0.160 -3.322 0.832", "H -0.738 -4.113 -2.238", "H -1.417 -2.117 -3.375", "H 0.922 -2.720 -3.267", "H -2.578 0.369 -1.432", "H -2.670 -0.084 0.923", "H -1.093 1.518 0.079", "H 1.926 2.089 0.969", "H 1.131 2.887 -1.130", "H 0.556 1.676 -2.232", "H -0.278 3.171 -1.999", "H 1.189 3.191 -2.784", "H 1.748 0.233 0.941", "H 1.133 0.934 2.233", "H -0.524 0.004 3.327", "H -0.868 1.486 2.987", "H -1.986 -1.732 3.412", "H -0.811 -1.992 2.432"], "intermediate 1": ["O 1.488 -0.784 -0.350", "Si -0.120 -1.185 -0.767", "O -0.328 -2.247 0.613", "Si -0.392 -2.757 -2.497", "Si -1.847 0.289 -0.156", "F 0.084 0.049 -2.233", "F 1.810 3.033 0.494", "N 0.813 2.644 -2.033", "O 1.842 0.983 1.653", "O -0.179 0.876 3.366", "O -0.941 -1.706 3.167", "H 1.935 -0.280 -1.049", "H 0.247 -3.027 0.630", "H -0.474 -4.173 -2.028", "H -1.650 -2.490 -3.254", "H 0.723 -2.693 -3.485", "H -2.859 0.377 -1.248", "H -2.590 -0.059 1.088", "H -1.308 1.667 0.030", "H 1.818 2.074 1.048", "H 1.196 2.808 -1.074", "H 0.537 1.637 -2.139", "H -0.009 3.240 -2.177", "H 1.522 2.885 -2.733", "H 1.700 0.269 0.973", "H 1.064 0.941 2.287", "H -0.526 -0.056 3.320", "H -0.915 1.437 3.076", "H -1.896 -1.841 3.264", "H -0.746 -1.912 2.212"], "saddle 2": ["O 0.843 1.025 -0.330", "Si -0.455 0.314 -1.054", "O -0.114 -1.159 -1.720", "Si -1.711 1.712 -2.442", "Si 1.882 1.432 -3.462", "F -1.351 -0.134 0.225", "F -1.680 -1.887 3.237", "N -1.320 0.878 3.047", "O 1.358 0.403 2.264", "O 0.537 -3.271 -0.013", "O 0.540 -2.192 2.449", "H 1.432 1.355 -1.070", "H -0.296 0.856 2.838", "H -3.165 1.541 -2.167", "H -1.460 1.370 -3.863", "H -1.342 3.127 -2.191", "H 1.575 0.214 -4.332", "H 1.453 2.500 -4.457", "H 3.381 1.487 -3.729", "H 0.419 -1.169 -2.532", "H 0.925 -1.282 2.366", "H -1.499 1.419 3.899", "H -1.821 1.304 2.260", "H -1.639 -0.104 3.173", "H 1.339 0.685 1.318", "H 2.185 0.740 2.639", "H 0.285 -2.575 -0.660", "H -0.148 -3.953 -0.097", "H -0.691 -2.052 2.873", "H 0.539 -2.585 1.532"], "the products' complex": ["O -0.358 1.552 0.121", "Si 0.850 1.031 1.080", "O 1.804 -0.111 0.438", "Si 2.118 2.867 1.768", "Si 1.142 1.813 -2.971", "F 0.961 -2.446 0.079", "F 0.144 0.361 2.400", "N -0.764 -2.558 2.082", "O -3.004 -1.052 1.259", "O -0.499 -2.181 -2.039", "O -1.979 -0.153 -1.124", "H 1.773 2.018 -4.301", "H 0.099 -2.315 -1.249", "H 3.115 2.447 2.787", "H 2.837 3.454 0.608", "H 1.238 3.907 2.362", "H -0.181 2.480 -2.960", "H 2.014 2.400 -1.927", "H 0.976 0.360 -2.735", "H 1.476 -1.060 0.279", "H -0.068 -2.558 1.282", "H -1.610 -2.001 1.816", "H -0.331 -2.135 2.910", "H -1.040 -3.519 2.307", "H -2.711 -0.692 0.387", "H -3.134 -0.272 1.820", "H -2.543 0.204 -1.827", "H 0.083 -1.860 -2.745", "H -0.955 0.923 -0.373", "H -1.455 -0.900 -1.533"]}, "run_times": ["search by a learned potential (OrbMol-v2) plus a model of solvation (30 atoms): 1,250 s on 32 vCPUs (AMD EPYC).", "convergence of saddles, with the descents to their ends, by B3LYP-D4 in C-PCM water, in PySCF, 8 runs (30 atoms): 544 to 1,760 s each on 8 vCPUs (AMD EPYC, Intel Xeon).", "relaxation of the lowest candidates by B3LYP-D4 in C-PCM water, in PySCF, 3 runs (30 atoms): 453 to 550 s each on 8 vCPUs (AMD EPYC, Intel Xeon).", "vibrations by B3LYP-D4 in C-PCM water, in PySCF, 5 runs (30 atoms): 461 to 759 s each on 32 vCPUs (AMD EPYC).", "search by a learned potential (OrbMol-v2) plus a model of solvation, 2 runs (13 to 17 atoms): 25 to 483 s each on 16 vCPUs (AMD EPYC).", "relaxation of the lowest candidates by B3LYP-D4 in C-PCM water, in PySCF, 5 runs (2 to 17 atoms): 12 to 150 s each on 4 vCPUs (AMD EPYC).", "vibrations by B3LYP-D4 in C-PCM water, in PySCF, 4 runs (2 to 13 atoms): 7 to 368 s each on 4 vCPUs (AMD EPYC).", "vibrations by B3LYP-D4 in C-PCM water, in PySCF (17 atoms): 161 s on 16 vCPUs (AMD EPYC).", "search by a learned potential (OrbMol-v2) plus a model of solvation, 3 runs (2 to 10 atoms): 11 to 263 s each on 4 vCPUs (AMD EPYC).", "def2-TZVPD single points in PySCF, in four functionals in SMD water, and in ωB97M-V also in C-PCM and a vacuum, 10 runs (2 to 30 atoms): 11 to 1,234 s each on 4 vCPUs (AMD EPYC, Intel Xeon)."]}